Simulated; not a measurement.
{"formula": "PtSb2", "space_group": "Pa-3", "property": "the electronic and static permittivities, Born charges and optical vibrations at Γ", "method": {"name": "the dielectric response, starting from the crystal as relaxed in HSE06", "program": "our DFT code", "as_run": ["Our DFT code calculated the response to a field and the vibrations at Γ by perturbation theory in HSE06, for the relaxed crystal. The force constants come from a coarser k-mesh than usual, on which soft polar vibrations come out too soft."], "in_general": "Perturbation theory gives the electronic permittivity and, except in most magnets, the Born charges. Where it can't take the ground state's functional, another stands in. Harmonic vibrations give the ions' part. Against measurements, r²SCAN's electronic permittivity was typically 5% off (HSE06's 2%), at worst 31% high or 66% low, and the top frequency 3%. Across 120 crystals, r²SCAN's static permittivity was typically 4% off below 20, and 21% above. Our DFT code gives the electrons' response and force constants. A repeat uses VASP. Our own scripts take slopes where runs give only forces or Berry phases, impose symmetry and sum rules, find the modes, and apply Gonze and Lee's formulas."}, "caution": "Some of these results are doubtful; see the notes after them.", "values": {"electronic_permittivity": null, "static_permittivity": null, "refractive_index": null, "birefringence": null, "lowest_optical_vibration_at_Γ_in_cm⁻¹": null, "highest_vibration_at_Γ_without_the_longitudinal_shift_in_cm⁻¹": null, "highest_vibration_at_Γ_with_the_longitudinal_shift_in_cm⁻¹": null}, "structure": {"cell": {"a": 6.464}, "sites": [["Pt", "4a", 0, 0, 0], ["Sb", "8c", 0.3755, 0.3755, 0.3755]], "relaxed_in": "HSE06", "starting_structure": "a measured one from the Crystallography Open Database"}, "notes_on_the_results": {"notes": ["Our DFT code calculated the response to a field and the vibrations at Γ by perturbation theory in HSE06, for the relaxed crystal. The force constants come from a coarser k-mesh than usual, on which soft polar vibrations come out too soft.", "This tool's values are printed only as calculated, and are too unsure to count as results. The response to a field didn't converge with the k-points of our usual mesh, and no finer one was run. Our DFT code puts the error of ε∞ at 13.", "Electronic permittivity ε∞, with the ions held: 28.57. Well below the gap and above the vibrations, the mean gives a refractive index of 5.345.", "Born charges in e, as means over directions: Pt −4.73 (principal values −5.99, −4.10 and −4.10), Sb +2.36 (principal values +2.21, +2.21 and +2.67).", "Static permittivity, with the ions free and the cell held: 34.6. Of the 6.08 that the ions add to the mean, 2.33 comes from the vibration at 195 cm⁻¹ (kinetic energy 59% Sb and 41% Pt), 1.67 from that at 139 cm⁻¹ (87% Pt and 13% Sb) and 0.83 from that at 82 cm⁻¹ (61% Sb and 39% Pt). The polar vibrations' mean frequency, weighted by what each adds and taken over inverse squares, is 136 cm⁻¹.", "Optical vibrations at Γ, without the longitudinal shift, in cm⁻¹: 78, 82* (×3), 94 (×2), 126* (×3), 136, 139* (×3), 146 (×2), 154 (×3), 184* (×3), 187 (×3), 193 (×2), 194, 195* (×3), 207 (×3). Those marked * are infrared-active. The lowest one's kinetic energy is 78% Sb and 22% Pt, and the highest one's 100% Sb. With the field that a long polar wave brings, the polar vibrations reach 205 cm⁻¹ at most, so the highest frequency is still the 207 of one that isn't polar."], "on_the_method": {"caveats": ["This tool's values are printed only as calculated, and are too unsure to count as results."]}}, "run_times": {"this_calculation": ["Our DFT code, HSE06 DFPT Γ-point phonons with their ground state (12 atoms, 3×3×3 k-mesh): 15 min on 16 vCPUs (Intel Xeon).", "Our DFT code, HSE06 single point (12 atoms, 32 k-points): 33 s on 16 vCPUs (Intel Xeon).", "Our DFT code, HSE06 DFPT permittivity and Born charges with their ground state (12 atoms, 32 k-points, 144-point k-mesh for the field's response in a reduced basis, 2×2×2 k-mesh for the exact exchange in that response): 32 min on 32 vCPUs (Intel Xeon).", "Together these used 21 vCPU-hours."]}}